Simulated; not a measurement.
{"formula": "HgSO4·3H2O", "space_group": "Cc", "property": "electric field gradients and quadrupole couplings", "method": {"name": "r²SCAN+rVV10", "program": "dft", "known_error": "These runs use's own PAW data, which differ from the ground state's."}, "notes": ["The gradients are for atoms at rest. Vzz is the tensor's principal value of largest size. A coupling is the size of eQVzz/h, for the isotope's tabulated quadrupole moment Q (Stone, IAEA, INDC(NDS)-0833, 2021). A site's number counts its element's sites in the structure's order.", "Spin–orbit coupling is left out, which can move the gradients at and beside Hg. In our tests it moved some heavy elements' by next to nothing, and Bi's in Bi₂Se₃ by over half.", "We haven't compared a gradient at Hg with measurement, so the known error doesn't cover it.", "Our tests had no ²H. Where water or a CH₃, NH₃ or NH₄ group turns, a measured coupling is an average, and can be far smaller.", "The remaining notes are on the crystal's structure and ground state.", "The gap in r²SCAN+rVV10 is typically 20 to 30% too narrow, by our tests."], "caution": "Some of these results are doubtful; see the notes after them.", "values": {"sites": {"Hg": {"Vzz_1e21_V_per_m2": 20.7, "asymmetry": 0.87, "Vzz_axis": "towards a neighbouring O", "isotope": "201Hg", "quadrupole_coupling_size_MHz": 193, "highest_NQR_line_MHz": 108}, "H1": {"Vzz_1e21_V_per_m2": 3.12, "asymmetry": 0.11, "isotope": "2H", "quadrupole_coupling_size_MHz": 0.216, "highest_NQR_line_MHz": 0.168}, "H2": {"Vzz_1e21_V_per_m2": 3.17, "asymmetry": 0.11, "isotope": "2H", "quadrupole_coupling_size_MHz": 0.219, "highest_NQR_line_MHz": 0.17}, "H3": {"Vzz_1e21_V_per_m2": 3.08, "asymmetry": 0.1, "isotope": "2H", "quadrupole_coupling_size_MHz": 0.213, "highest_NQR_line_MHz": 0.165}, "H4": {"Vzz_1e21_V_per_m2": 3.35, "asymmetry": 0.11, "isotope": "2H", "quadrupole_coupling_size_MHz": 0.232, "highest_NQR_line_MHz": 0.18}, "H5": {"Vzz_1e21_V_per_m2": 2.94, "asymmetry": 0.09, "isotope": "2H", "quadrupole_coupling_size_MHz": 0.203, "highest_NQR_line_MHz": 0.157}, "H6": {"Vzz_1e21_V_per_m2": 2.67, "asymmetry": 0.13, "isotope": "2H", "quadrupole_coupling_size_MHz": 0.185, "highest_NQR_line_MHz": 0.145}, "S": {"Vzz_1e21_V_per_m2": -0.75, "asymmetry": 0.89, "isotope": "33S", "quadrupole_coupling_size_MHz": 1.25, "highest_NQR_line_MHz": 0.704}, "O1": {"Vzz_1e21_V_per_m2": 13.2, "asymmetry": 0.2, "isotope": "17O", "quadrupole_coupling_size_MHz": 8.17, "highest_NQR_line_MHz": 2.43}, "O2": {"Vzz_1e21_V_per_m2": 13.2, "asymmetry": 0.25, "isotope": "17O", "quadrupole_coupling_size_MHz": 8.18, "highest_NQR_line_MHz": 2.42}, "O3": {"Vzz_1e21_V_per_m2": -10.9, "asymmetry": 0.79, "isotope": "17O", "quadrupole_coupling_size_MHz": 6.76, "highest_NQR_line_MHz": 1.85}, "O4": {"Vzz_1e21_V_per_m2": -11.1, "asymmetry": 0.86, "isotope": "17O", "quadrupole_coupling_size_MHz": 6.86, "highest_NQR_line_MHz": 1.86}, "O5": {"Vzz_1e21_V_per_m2": 13.8, "asymmetry": 0.33, "isotope": "17O", "quadrupole_coupling_size_MHz": 8.53, "highest_NQR_line_MHz": 2.51}, "O6": {"Vzz_1e21_V_per_m2": -10.2, "asymmetry": 0.73, "isotope": "17O", "quadrupole_coupling_size_MHz": 6.32, "highest_NQR_line_MHz": 1.75}, "O7": {"Vzz_1e21_V_per_m2": 13.7, "asymmetry": 0.2, "isotope": "17O", "quadrupole_coupling_size_MHz": 8.49, "highest_NQR_line_MHz": 2.53}}}, "structure": {"cell": {"a": 5.803, "b": 13.212, "c": 7.695, "beta": 92.92}, "sites": [["Hg", "4a", 0, 0.1227, 0], ["H", "4a", 0.0495, 0.3321, 0.5304], ["H", "4a", 0.1088, 0.1096, 0.3664], ["H", "4a", 0.1674, 0.3037, 0.7158], ["H", "4a", 0.2475, 0.1982, 0.2836], ["H", "4a", 0.3943, 0.0788, 0.7879], ["H", "4a", 0.4151, 0.0209, 0.9692], ["S", "4a", 0.2334, 0.3764, 0.0706], ["O", "4a", 0.0255, 0.4376, 0.1003], ["O", "4a", 0.1841, 0.2965, 0.9398], ["O", "4a", 0.1824, 0.2979, 0.5892], ["O", "4a", 0.2064, 0.1266, 0.2698], ["O", "4a", 0.3093, 0.3268, 0.2374], ["O", "4a", 0.3589, 0.0846, 0.912], ["O", "4a", 0.4201, 0.4428, 0.0096]], "relaxed_in": "r²SCAN+rVV10", "starting_structure": "a guess, made by putting other elements into another crystal's structure, and relaxing or resizing it with learned potentials"}, "ground_state": {"method": "r²SCAN+rVV10", "program": "dft", "energy_above_hull_meV_per_atom": 5, "magnetic_order": "none"}, "notes_on_the_results": {"notes": ["Where the asymmetry is near 1, Vzz's sign and axis say little."]}, "run_times": {"this_property": ["r²SCAN+rVV10 single point with electric field gradients (30 atoms, 160 k-points): 68 s on 4 vCPUs (Intel Xeon)."]}}